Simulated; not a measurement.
{"formula": "LiFe3Cl8", "space_group": "C2/m", "property": "refractive index and optical absorption", "method": {"name": "r²SCAN+U+rVV10 by independent particles, moved to HSE06's gap, without excitons, local fields, phonons or spin–orbit coupling", "program": "dft", "known_error": "We have no test on magnets, and in our tests on 54 other crystals with direct gaps over 1.2 eV, it missed the refractive index measured below the gap by 3% on average."}, "notes": ["In a magnet one shift for all transitions is crude, and those within an ion's own shell, which colour many such crystals, are missing. Local fields would lower the index and the absorption most for light polarised perpendicular to its layers. In our tests on four layered semiconductors, that index less the one within the layers was 0.2 to 0.6 too high, so a large birefringence may be half the real one, and a small one many times too small or of the wrong sign.", "The onsets share the error of HSE06's gap. In our tests on 44 magnetic insulators of 3d metals, HSE06 missed the measured gap, mostly an edge of absorption, by 0.7 eV on average, and was usually too wide.", "The remaining notes are on the crystal's structure and ground state.", "In our tests on five chlorides and bromides, the gap in r²SCAN with a U was up to 1.5 eV too narrow.", "r²SCAN+U+rVV10 can choose the wrong magnetic order, or give one to a crystal that really has none."], "structure": {"cell": {"a": 12.4, "b": 7.126, "c": 7.084, "beta": 125.23}, "sites": [["Li", "2a", 0, 0, 0], ["Fe", "2b", 0, 0.5, 0], ["Fe", "4e", 0.25, 0.25, 0], ["Cl", "4i", 0.2472, 0, 0.2287], ["Cl", "4i", 0.2594, 0, 0.756], ["Cl", "8j", 0.0038, 0.2618, 0.7658]], "relaxed_in": "r²SCAN+U+rVV10 (U = 2.5 eV on Fe)", "starting_structure": "a guess, made by putting other elements into another crystal's structure, and relaxing or resizing it with learned potentials"}, "values": {"refractive_index_at_long_wavelengths": 1.98, "electronic_permittivity": 3.91, "refractive_index_at_589_nm": 2.02, "refractive_index_at_589_nm_by_polarisation": {"at 56° from a": 1.92, "along b": 1.99, "at 21° from c": 2.14}, "birefringence_at_long_wavelengths": 0.123, "birefringence_at_589_nm": 0.221, "abbe_number": null, "onset_of_direct_absorption_at_1_per_μm_eV": 1.77, "onset_above_band_gap_eV": 0.08, "onset_of_direct_absorption_at_10_per_μm_eV": 3.17, "direct_absorption_at_589_nm_per_μm": 7.0, "efficiency_of_an_ideal_solar_cell_0.5_μm_thick_by_direct_absorption_percent": 22.7}, "ground_state": {"method": "r²SCAN+U+rVV10", "program": "dft", "energy_above_hull_meV_per_atom": 0, "magnetic_order": "antiferromagnetic"}, "notes_on_the_results": {"notes": ["Every transition is moved up by 0.39 eV, which makes the least direct gap 1.74 eV, as in HSE06. The band gap in HSE06 is 1.69 eV, and without phonons nothing is absorbed between the two.", "The transition across r²SCAN+U+rVV10's least direct gap is weak: its Kane energy 2|p|²/m is 0.06 eV, as a mean over polarisations. No transition at that point up to 3.0 eV higher has a mean Kane energy of 1 eV.", "Some polarisation reaches 1 per μm at 1.74 eV, and at 1.88 eV all of them do, a spread of 0.14 eV. The first polarisation lies at 21° from a and the last nearly perpendicular to the ab plane, 77° apart.", "Up to 9 eV, the mean ε₂, smoothed by 0.1 eV, has 5 peaks, of which the lowest in energy and the most prominent are 1.3 at 2.1 eV, 1.4 at 3.3 eV, 1.7 at 4.2 eV and 1.7 at 6.0 eV.", "Light of 589 nm lies above the direct gap, so the index there is the real part of a complex one, which we haven't tested and which can change fast with the wavelength. The mean index doesn't rise from 656 nm to 486, where it is 2.27 and 1.99, so it has no Abbe number.", "Sunlight (AM1.5G) offers 22.8 mA/cm² above the band gap of 1.69 eV, of which a film 500 nm thick on a mirror, with no reflection at its front, absorbs 17.9 by direct transitions. With only the radiative loss of a perfect absorber with that gap, a film's efficiency would be 22.7%."]}, "run_times": {"this_property": ["HSE06 single point with band energies, 2 runs (24 atoms, 15 k-points, bands at 7 k-points, spin-polarised): 93 s to 2.4 min each on 16 vCPUs (Intel Xeon).", "PBEsol+U single point, 2 runs (24 atoms, 4 k-points, spin-polarised): 5 to 11 s each on 4 vCPUs (Intel Xeon).", "PBEsol+U search for the lowest filling of the orbitals (24 atoms, 4 k-points, spin-polarised, light settings): 84 s on 4 vCPUs (Intel Xeon).", "r²SCAN+U+rVV10 single point with independent-particle optics (24 atoms, 81 k-points, 234 bands, k·p interpolation between the k-points, spin-polarised): 2.5 min on 16 vCPUs (Intel Xeon).", "r²SCAN+U+rVV10 single point with independent-particle optics (24 atoms, 81 k-points, 1 k-point for the optics, 65 empty bands, spin-polarised): 2.4 min on 16 vCPUs (Intel Xeon).", "Together these used 2.5 vCPU-hours."]}}